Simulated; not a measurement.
{"material": "amorphous In₀.₈Ga₀.₂O₁.₅ on InP", "family": "amorphous insulators on silicon, germanium and other cubic channels", "design": {"channel": "InP", "host": "In", "guest": "Ga", "share": 0.2, "nitrogen": 0}, "what": "one cell of amorphous In₀.₈Ga₀.₂O₁.₅", "formula": "Ga9In37O69", "method": "Quenched from the melt with the learned potential PET-MAD, which also gave the vibrations, and relaxed with its cell in r²SCAN (our DFT code). The gap with vibrations is from one snapshot, so its difference from the gap at rest is noisy. A gap is at Γ. It passes over one filled level for every 20 anions, and up to as many empty ones that are spread over fewer than ten atoms. The optical permittivity is from r²SCAN in VASP.", "check_against_measurements": {"summary": "This method failed its check, against internal photoemission from one group on 12 channels and photoemission from seven groups on silicon. Between channels, a change in the insulator's conduction edge over the channel's valence edge was 0.68 eV off (root mean square), where 0.5 was allowed and predicting no change gives 0.70. A change of insulator was 0.69 eV off for electrons, against 0.64, and 0.87 for holes, against 0.92. Without silica, both were about twice as far off as predicting no change. Against internal photoemission, the conduction edges of insulators other than silica lay 0.5 eV too low on silicon, on average, and 0.5 eV too high on germanium. Barriers for holes were 0.7 eV too high on average, and Al₂O₃'s and HfO₂'s on silicon 0.9 to 2.3 eV too high. Nine of the alloy channels weren't compared, SiGe among them. The channel's gap, which the barrier for electrons subtracts, is unchecked, as are the density, the permittivity and the bonds.", "properties": {}}, "caveats": ["By our own rule, a cell is partly crystallised if its cations' strongest Bragg peak is over half a perfect crystal's. Glassy ones have 0.15 to 0.4 of it, and some lie between.", "The hybrid's gaps of these glasses can miss those of real films by about 2 eV either way. Silica's is 9.9 eV against a measured 8.9 (Afanas'ev and Stesmans, 2000)."], "quench_ps": 13.8, "partly_crystallised": false, "density_g_cm3": 6.272, "optical_permittivity_zz": 4.261, "gap_ev": {"r2scan": 1.431, "hse06": 2.415, "dielectric_dependent_pbe0": 2.995, "dielectric_dependent_pbe0_with_vibrations": 2.938}, "cations": {"Ga": {"anions_around": 4.556, "median_bond_angstrom": 1.867}, "In": {"anions_around": 5.162, "median_bond_angstrom": 2.128}}, "largest_force_left_ev_angstrom": 0.047, "structure_from_learned_potential": {"lattice_angstrom": [[11.677, 0.0, 0.0], [0.0, 11.677, 0.0], [0.0, 0.0, 11.677]], "sites_fractional": [["In", 0.871, 0.5759, 0.8646], ["In", 0.5584, 0.9495, 0.5843], ["Ga", 0.0094, 0.5386, 0.132], ["Ga", 0.1319, 0.7911, 0.0403], ["In", 0.8291, 0.0412, 0.7094], ["O", 0.6663, 0.3873, 0.0388], ["O", 0.1999, 0.2749, 0.8962], ["O", 0.0941, 0.2481, 0.6563], ["In", 0.9246, 0.2791, 0.6079], ["In", 0.7722, 0.1112, 0.4426], ["O", 0.9355, 0.6631, 0.7168], ["O", 0.5948, 0.3983, 0.5832], ["In", 0.2916, 0.9829, 0.5767], ["O", 0.5532, 0.8128, 0.2623], ["O", 0.6106, 0.4197, 0.3318], ["O", 0.8752, 0.2103, 0.7733], ["O", 0.6279, 0.995, 0.4168], ["O", 0.4872, 0.618, 0.0894], ["O", 0.0417, 0.5425, 0.2878], ["Ga", 0.6381, 0.4513, 0.7257], ["O", 0.9983, 0.7485, 0.4446], ["In", 0.5505, 0.228, 0.6279], ["Ga", 0.965, 0.983, 0.9442], ["In", 0.5243, 0.4769, 0.9883], ["O", 0.8047, 0.1952, 0.0299], ["O", 0.344, 0.0318, 0.2785], ["In", 0.0477, 0.8285, 0.7458], ["O", 0.0308, 0.1331, 0.9887], ["O", 0.1537, 0.6875, 0.743], ["In", 0.5674, 0.6912, 0.7563], ["O", 0.7438, 0.7147, 0.848], ["In", 0.9972, 0.9355, 0.4997], ["In", 0.5075, 0.091, 0.3071], ["O", 0.0464, 0.3951, 0.0757], ["O", 0.1808, 0.9543, 0.0931], ["O", 0.8911, 0.6008, 0.0439], ["O", 0.8184, 0.5356, 0.3938], ["In", 0.0607, 0.1869, 0.8131], ["O", 0.5224, 0.2014, 0.4521], ["In", 0.1386, 0.7547, 0.3351], ["O", 0.4221, 0.3312, 0.0056], ["In", 0.4237, 0.7516, 0.3693], ["O", 0.6772, 0.5956, 0.644], ["In", 0.302, 0.6708, 0.8283], ["In", 0.8691, 0.7736, 0.0824], ["O", 0.6628, 0.1263, 0.2157], ["O", 0.3796, 0.2636, 0.6745], ["O", 0.6192, 0.02, 0.9106], ["O", 0.817, 0.7452, 0.2488], ["In", 0.1526, 0.4438, 0.9406], ["In", 0.7103, 0.8572, 0.3363], ["O", 0.2269, 0.4738, 0.6277], ["O", 0.4032, 0.6834, 0.6857], ["O", 0.021, 0.4714, 0.8299], ["O", 0.8606, 0.9689, 0.361], ["O", 0.4449, 0.9356, 0.0739], ["In", 0.7174, 0.0421, 0.062], ["In", 0.6581, 0.5338, 0.4682], ["O", 0.9001, 0.8826, 0.6467], ["O", 0.05, 0.0053, 0.8094], ["O", 0.7047, 0.8496, 0.0472], ["O", 0.8247, 0.963, 0.8676], ["O", 0.2376, 0.221, 0.1634], ["O", 0.9173, 0.0931, 0.5581], ["O", 0.1212, 0.9428, 0.3618], ["In", 0.2372, 0.3, 0.5638], ["O", 0.4271, 0.9995, 0.6991], ["O", 0.7747, 0.4372, 0.8052], ["In", 0.4499, 0.9679, 0.8859], ["In", 0.0658, 0.5424, 0.6689], ["In", 0.2082, 0.1208, 0.0223], ["O", 0.9708, 0.4433, 0.5558], ["O", 0.8905, 0.9648, 0.0899], ["O", 0.3399, 0.0991, 0.9096], ["O", 0.6768, 0.0934, 0.6198], ["O", 0.131, 0.6182, 0.0609], ["O", 0.4985, 0.6183, 0.4573], ["Ga", 0.4867, 0.3411, 0.3849], ["In", 0.5416, 0.7854, 0.0835], ["In", 0.9968, 0.967, 0.2327], ["In", 0.1903, 0.1435, 0.3264], ["O", 0.141, 0.9025, 0.6053], ["O", 0.4159, 0.8845, 0.4886], ["O", 0.0302, 0.1391, 0.2451], ["In", 0.3832, 0.2619, 0.8474], ["O", 0.8184, 0.28, 0.4618], ["O", 0.5361, 0.5264, 0.8221], ["O", 0.3006, 0.7727, 0.2279], ["O", 0.5236, 0.8014, 0.8933], ["O", 0.1264, 0.3227, 0.3953], ["O", 0.3113, 0.5251, 0.931], ["O", 0.3031, 0.4646, 0.1908], ["In", 0.9588, 0.2443, 0.1189], ["Ga", 0.3561, 0.3207, 0.1471], ["Ga", 0.3199, 0.9237, 0.1668], ["In", 0.7923, 0.7386, 0.6452], ["O", 0.3547, 0.4036, 0.4449], ["O", 0.8595, 0.3435, 0.2267], ["O", 0.7479, 0.7426, 0.4703], ["O", 0.6517, 0.8508, 0.6989], ["O", 0.2577, 0.6378, 0.4107], ["O", 0.043, 0.7925, 0.1792], ["O", 0.5855, 0.2887, 0.799], ["In", 0.9368, 0.4008, 0.3793], ["Ga", 0.873, 0.6788, 0.3824], ["O", 0.2788, 0.7699, 0.9776], ["O", 0.0081, 0.8212, 0.9434], ["Ga", 0.6913, 0.8686, 0.8771], ["In", 0.3603, 0.5634, 0.5556], ["In", 0.7401, 0.2871, 0.8955], ["In", 0.2085, 0.471, 0.3414], ["In", 0.684, 0.3163, 0.2008], ["In", 0.309, 0.6199, 0.0963], ["O", 0.2584, 0.1348, 0.4893], ["O", 0.469, 0.2671, 0.2413]]}, "structure_after_r2scan": {"lattice_angstrom": [[11.683, -0.063, -0.086], [-0.063, 11.563, -0.172], [-0.086, -0.172, 11.723]], "sites_fractional": [["In", 0.8724, 0.578, 0.8613], ["In", 0.5614, 0.9471, 0.5822], ["Ga", 0.0075, 0.5401, 0.1319], ["Ga", 0.1305, 0.788, 0.0379], ["In", 0.8245, 0.0401, 0.7076], ["O", 0.6666, 0.3882, 0.0414], ["O", 0.1971, 0.2745, 0.9006], ["O", 0.0919, 0.253, 0.6614], ["In", 0.9214, 0.2812, 0.6133], ["In", 0.7707, 0.1108, 0.4412], ["O", 0.9374, 0.6661, 0.7179], ["O", 0.5858, 0.3957, 0.5824], ["In", 0.2947, 0.9879, 0.5749], ["O", 0.5493, 0.8122, 0.2593], ["O", 0.611, 0.4161, 0.3351], ["O", 0.8747, 0.2098, 0.7767], ["O", 0.6275, 0.9922, 0.4153], ["O", 0.4883, 0.6192, 0.0861], ["O", 0.0469, 0.5525, 0.2863], ["Ga", 0.6363, 0.4468, 0.7255], ["O", 0.9975, 0.7503, 0.4438], ["In", 0.5405, 0.222, 0.6303], ["Ga", 0.9664, 0.9809, 0.9456], ["In", 0.5255, 0.4746, 0.9859], ["O", 0.8022, 0.1985, 0.0342], ["O", 0.3428, 0.0277, 0.2812], ["In", 0.0524, 0.8309, 0.7446], ["O", 0.0283, 0.1339, 0.9903], ["O", 0.1594, 0.6915, 0.7455], ["In", 0.572, 0.6904, 0.7559], ["O", 0.7439, 0.716, 0.8513], ["In", 0.9997, 0.9375, 0.5003], ["In", 0.5083, 0.0871, 0.3044], ["O", 0.0436, 0.3948, 0.0751], ["O", 0.1795, 0.9524, 0.092], ["O", 0.8897, 0.5985, 0.0418], ["O", 0.82, 0.5333, 0.3963], ["In", 0.0587, 0.1852, 0.8137], ["O", 0.516, 0.196, 0.4537], ["In", 0.1341, 0.7483, 0.3312], ["O", 0.4244, 0.3265, 0.0069], ["In", 0.4218, 0.7501, 0.3662], ["O", 0.682, 0.5929, 0.6451], ["In", 0.309, 0.6692, 0.8289], ["In", 0.8655, 0.7724, 0.0806], ["O", 0.6669, 0.1274, 0.2223], ["O", 0.3718, 0.2657, 0.676], ["O", 0.6232, 0.0233, 0.913], ["O", 0.8152, 0.7403, 0.2461], ["In", 0.1496, 0.4456, 0.9427], ["In", 0.7086, 0.8535, 0.3333], ["O", 0.2284, 0.4794, 0.6241], ["O", 0.4069, 0.6834, 0.6865], ["O", 0.0213, 0.4739, 0.8281], ["O", 0.8598, 0.9671, 0.3598], ["O", 0.4449, 0.9429, 0.0747], ["In", 0.7195, 0.0437, 0.0676], ["In", 0.659, 0.533, 0.4702], ["O", 0.9041, 0.8843, 0.6459], ["O", 0.0607, 0.0026, 0.8177], ["O", 0.7026, 0.8523, 0.0489], ["O", 0.8277, 0.9647, 0.8656], ["O", 0.2378, 0.2182, 0.1635], ["O", 0.915, 0.0939, 0.5599], ["O", 0.1209, 0.941, 0.3619], ["In", 0.2311, 0.3037, 0.5632], ["O", 0.4356, 0.0132, 0.695], ["O", 0.7738, 0.4348, 0.8054], ["In", 0.4535, 0.9742, 0.8844], ["In", 0.0692, 0.5454, 0.6717], ["In", 0.2059, 0.1167, 0.0194], ["O", 0.9702, 0.4444, 0.5602], ["O", 0.8906, 0.9648, 0.0895], ["O", 0.3346, 0.0965, 0.9042], ["O", 0.6763, 0.0952, 0.6186], ["O", 0.1309, 0.6142, 0.0583], ["O", 0.5015, 0.6217, 0.4568], ["Ga", 0.4873, 0.3374, 0.3892], ["In", 0.5382, 0.7892, 0.0793], ["In", 0.9945, 0.9645, 0.2349], ["In", 0.1929, 0.1395, 0.3235], ["O", 0.1442, 0.9074, 0.6066], ["O", 0.4158, 0.8836, 0.4895], ["O", 0.0299, 0.1384, 0.247], ["In", 0.374, 0.2635, 0.8472], ["O", 0.8171, 0.281, 0.4638], ["O", 0.5381, 0.5275, 0.8224], ["O", 0.2986, 0.7707, 0.2244], ["O", 0.5205, 0.805, 0.8901], ["O", 0.1232, 0.3271, 0.3947], ["O", 0.3126, 0.5212, 0.9274], ["O", 0.3044, 0.464, 0.1883], ["In", 0.9606, 0.2436, 0.1223], ["Ga", 0.3584, 0.3177, 0.1471], ["Ga", 0.319, 0.9214, 0.1638], ["In", 0.7958, 0.7392, 0.6423], ["O", 0.3544, 0.4031, 0.4424], ["O", 0.8632, 0.3463, 0.2296], ["O", 0.7464, 0.7422, 0.4684], ["O", 0.6564, 0.8525, 0.6994], ["O", 0.2607, 0.6402, 0.4082], ["O", 0.0408, 0.79, 0.1755], ["O", 0.5848, 0.2884, 0.7988], ["In", 0.9396, 0.3995, 0.385], ["Ga", 0.8715, 0.6782, 0.3802], ["O", 0.2795, 0.7673, 0.9803], ["O", 0.0064, 0.8176, 0.942], ["Ga", 0.6937, 0.8716, 0.878], ["In", 0.3635, 0.5651, 0.5519], ["In", 0.7392, 0.2864, 0.8979], ["In", 0.2105, 0.4703, 0.3373], ["In", 0.6876, 0.3188, 0.2019], ["In", 0.3102, 0.6185, 0.0952], ["O", 0.2522, 0.1368, 0.4893], ["O", 0.4678, 0.2622, 0.2429]]}, "run_times": ["r²SCAN and HSE06 on the channel's crystal in our DFT code (8 atoms): 28 s on 16 vCPUs (AMD EPYC).", "melt, quench and vibrations of the glass with PET-MAD, 6 runs (115 atoms): 1,125 to 2,936 s each on 4 vCPUs (AMD EPYC, Intel Xeon).", "r²SCAN relaxation of the glass in our DFT code, 6 runs (115 atoms): 161 to 411 s each on 16 vCPUs (AMD EPYC, Intel Xeon).", "levels of the glass in our DFT code, once with HSE06 and twice with dielectric-dependent PBE0, 6 runs (115 atoms): 314 to 656 s each on 16 vCPUs (AMD EPYC, Intel Xeon).", "melt and quench of the insulator on the channel with PET-MAD, 10 runs (265 atoms): 1,167 to 1,641 s each on 16 vCPUs (AMD EPYC).", "r²SCAN relaxation of the stack in our DFT code, 10 runs (265 atoms): 251 to 533 s each on 16 vCPUs (AMD EPYC, Intel Xeon)."]}